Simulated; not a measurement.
{"formula": "BaZn2O3", "space_group": "Immm", "property": "point defect", "of": {"defect": "K on Ba's site"}, "method": {"name": "DD-RSH-CAM supercell at one k-point, with the atoms held where r²SCAN left them after a search in PBEsol, and corrected for its size", "program": "VASP 6.6.1, with our DFT code for the band gap and the permittivities, and pydefect 0.10.1 for the correction", "known_error": "Four deep acceptors' levels were 0.4 to 1.2 eV deeper than measured."}, "notes": ["Charges from +1 to −1 were calculated, in a supercell of 54 atoms whose images lie 9.9 Å apart. There, at one mean-value k-point, away from Γ, VASP relaxed nine defect structures with PBEsol, and then, with r²SCAN, the best at each charge that the defect held. A relaxation stops, often at its first step in the second functional, once it is predicted to gain under 4 meV more in the first or 8 meV in the second, and that gain is counted. One that runs out of steps may have up to 50 meV left. The size correction (after Kumagai and Oba) uses a static permittivity of 16 to 39 by axis.", "This K has no valence electron left to give once the defect's charge is −1, so at +1 the further holes are on the host's atoms. Only the nearest neighbours are listed, so longer bonds may be left out.", "In our tests on nine oxides of Zn, Cd or main-group metals, DD-RSH-CAM's gap was always wider than the measured one, by 0.7 eV on average. So this gap may be too wide, and levels may lie nearer one edge or both than is given.", "The remaining notes are on the crystal's structure and ground state.", "The gap of an oxide of Zn, Cd, In or tetravalent Sn in r²SCAN is often half the real one."], "caution": "Some of these results are doubtful; see the notes after them.", "values": {"host_band_gap_eV": 4.41, "stable_charges": [1, -1], "further_charges_may_be_stable": true, "transition_levels": [{"charges": "+1/-1", "above_valence_band_eV": 0.47, "below_conduction_band_eV": 3.94}]}, "structure": {"cell": {"a": 3.531, "b": 4.31, "c": 10.47}, "sites": [["Ba", "2a", 0, 0, 0], ["Zn", "4i", 0, 0, 0.3111], ["O", "2c", 0.5, 0.5, 0], ["O", "4j", 0.5, 0, 0.2146]], "relaxed_in": "r²SCAN", "starting_structure": "a calculated one from the Alexandria database"}, "ground_state": {"method": "r²SCAN", "program": "our DFT code", "energy_above_hull_meV_per_atom": 23, "magnetic_order": "none"}, "notes_on_the_results": {"notes": ["VASP then ran DD-RSH-CAM on three of the defect's structures and on the perfect cell, with the atoms held. Those are the states that were stable in r²SCAN or might become so, and the hybrid hasn't tested any other charge. The valence-band top is the perfect cell's highest level, moved by r²SCAN's step from its k-point to the true top, and the gap of 4.4 eV is DD-RSH-CAM's by our DFT code. DD-RSH-CAM's share of exact exchange falls from 100% at short range to 23% at long range, which is the inverse of the crystal's electronic permittivity, and is half way between at 0.3 Å.", "As the Fermi level rises through the gap, the defect's charge goes from +1 to −1. (+1/−1) lies 0.47 eV above the valence-band top and 3.94 eV below the conduction-band bottom. It takes more than one electron at once (negative U), and there the charge 0 lies 0.12 eV higher.", "Counting from the valence-band top, the study from r²SCAN's energies, in HSE06's gap of 3.2 eV, has (0/−1) at 0.20 eV. That puts (0/−1) 2.95 eV below HSE06's conduction-band bottom. That study's energy at a charge of 0 isn't plain r²SCAN's, whose self-interaction tends to spread a carrier. The trapped hole's energy is taken from its orbital, as calculated in the same structure without that carrier.", "At a charge of −1, it has 8 O at 2.84 to 2.91 Å, 10 Zn at 3.23 to 3.39 Å and 2 Ba at 3.46 Å, where Ba had 8 O at 2.79 to 2.86 Å, 10 Zn at 3.26 to 3.42 Å and 2 Ba at 3.53 Å. At a charge of +1, it has 8 O at 2.52 to 2.99 Å and 3 Zn at 3.06 to 3.32 Å, where Ba had 8 O at 2.79 to 2.86 Å and 2 Zn at 3.26 Å, and lies 0.3 Å off the site, and 2 O atoms have moved 0.8 Å towards the defect's site.", "At a charge of +1, DD-RSH-CAM leaves a force of 1.4 eV/Å, net of any in the perfect cell, on an atom, so that state might gain up to some tenths of an eV by relaxing.", "No starting structure put a second hole into the first one's distortion, so a state with two may lie lower than any here, which would deepen its level or add one."]}, "run_times": {"this_property": ["Our DFT code, r²SCAN DFPT permittivity and Born charges with their ground state (6 atoms, 200 k-points, further k-points of its own for the field's response): 26 s on 4 vCPUs (AMD EPYC).", "Our DFT code, RPA@r²SCAN dielectric matrix at one q-point with its ground state (6 atoms, 9 k-points, 715 empty bands, 150 eV screening cutoff): 11 s on 4 vCPUs (AMD EPYC).", "Our DFT code, DD-RSH-CAM single point (6 atoms, 128 k-points): 29 s on 16 vCPUs (Intel Xeon).", "Our DFT code, r²SCAN single point (6 atoms, 128 k-points): 3 s on 4 vCPUs (AMD EPYC 9R14).", "Our DFT code, HSE06 single point (6 atoms, 128 k-points): 16 s on 16 vCPUs (AMD EPYC).", "Our DFT code, r²SCAN single point with band energies (6 atoms, 243 k-points, bands at 4 k-points): 7 s on 4 vCPUs (Intel Xeon).", "Our DFT code, r²SCAN DFPT Γ-point phonons, permittivity and Born charges with their ground state (6 atoms, 200 k-points, further k-points of its own for the field's response): 15 s on 16 vCPUs (AMD EPYC).", "pydefect, finite-size charge corrections, 15 runs: 2 to 3 s each on 4 vCPUs (AMD EPYC), summing to 34 s.", "Its runs, timed or not, include those on the perfect crystal, and the semilocal search for the defect's structures."]}}